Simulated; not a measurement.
{"formula": "Y3CoIn3Sn2", "space_group": "P-62m", "property": "Bader charges", "method": {"name": "r²SCAN, with Bader's analysis of the density", "program": "our DFT code", "known_error": "In our tests on over 100 crystals, our DFT code's and VASP's mean charges of an element differed by 0.01 e in the median, and by about 0.3 e at most, in perchlorates, where our DFT code's match a calculation with all the electrons."}, "notes": ["A Bader charge is not an oxidation state: in a salt it's usually smaller, and in an alloy it also counts how the atoms share the space.", "Our own script averages the atoms' charges, and gives any maximum of the density on a bond between two like atoms of a non-metal or metalloid to those atoms.", "Electrons between the atoms, as in an electride, count as an atom's unless the density has a maximum there.", "The values leave out spin–orbit coupling.", "The remaining notes are on the crystal's structure and ground state.", "r²SCAN puts the magnetic metals Cr, Fe and Co too low in energy beside many of their compounds, so one that has been made can seem unstable, most of all where that element is among its competing phases.", "r²SCAN can give a metal moments that are too large, or that the real one lacks, and can choose the wrong order."], "values": {"mean_charges_e": {"Y": 1.56, "Co": -0.84, "In": -0.3, "Sn": -1.48}, "mean_basin_volumes_Å3": {"Y": 17.4, "Co": 18.8, "In": 24.9, "Sn": 34.2}}, "structure": {"cell": {"a": 7.554, "c": 4.331}, "sites": [["Y", "3f", 0.3839, 0, 0], ["Co", "1a", 0, 0, 0], ["In", "3g", 0.7675, 0, 0.5], ["Sn", "2d", "1/3", "2/3", 0.5]], "relaxed_in": "r²SCAN", "starting_structure": "a calculated one from the Alexandria database"}, "ground_state": {"method": "r²SCAN", "program": "our DFT code", "energy_above_hull_meV_per_atom": 24, "magnetic_order": "antiferromagnetic"}, "run_times": {"this_property": ["Our DFT code, r²SCAN single point with Bader charges (18 atoms, 288 k-points, spin-polarised): 69 s on 16 vCPUs (AMD EPYC)."]}}